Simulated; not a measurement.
{"formula": "Zr4RhZn3", "space_group": "P4/mmm", "property": "relaxed structure and formation energy", "method": {"name": "r²SCAN", "program": "dft", "known_error": "On alloys and other crystals with few anions or none in our tests, it missed measured formation enthalpies by 0.05 eV per atom and volumes by 1.5% on average. Its competing phases and elements may have used any of our builds. Put on one zero, their energies agreed within 0.13 meV per atom in nine of ten, but about one magnetic run in fifty ended in another state."}, "notes": ["A learned potential took the relaxation's first steps, and DFT finished it. No distortion of lower symmetry was looked for, except any that an order of spins or orbitals brings, so the crystal may be unstable against one.", "The hull is built from a list of measured and predicted phases of these elements, in the same method. Most of those were relaxed by a learned potential and then loosely by DFT, which in a few left the potential's cell as it was.", "In our tests the cohesive energies of 22 transition metals missed by 0.4 eV per atom on average, and a compound carries its elements' errors in proportion.", "The states at the Fermi level are averaged over about 0.1 eV.", "A label such as Zr1 counts that element's sites, in the structure's order.", "The formation energy is relative to ω-Zr (lower in r²SCAN than its usual form), fcc Rh and hcp Zn.", "Our list of phases has no other structure of this formula, so none was compared."], "values": {"formation_energy_eV_per_atom": -0.435, "energy_above_hull_meV_per_atom": 24, "cohesive_energy_eV_per_atom": 4.51, "band_gap_eV": 0.0, "states_at_fermi_level_per_eV_per_atom": 0.47, "unenhanced_sommerfeld_coefficient_mJ_per_K2_per_mol_of_atoms": 1.11, "density_g_per_cm3": 7.59, "volume_Å3_per_atom": 18.16, "magnetic_order": "none", "dimensions_of_bonding": 3, "is_polar": false, "nearest_neighbours_Å": {"Zr–Rh": 2.84, "Zr–Zn": 2.88}, "neighbours": {"Zr1": "4 Rh at 2.84 Å, 4 Zn at 2.88 Å and 6 Zr (1 at 3.16, 1 at 3.30 and 4 at 3.34 Å)", "Zr2": "8 Zn at 2.88 Å and 6 Zr (2 at 3.30 and 4 at 3.34 Å)", "Rh": "8 Zr at 2.84 Å, 2 Zn at 3.23 Å and 4 Rh at 3.34 Å", "Zn1": "8 Zr at 2.88 Å and 6 Zn (2 at 3.29 and 4 at 3.34 Å)", "Zn2": "8 Zr at 2.88 Å, 1 Rh at 3.23 Å and 5 Zn (1 at 3.29 and 4 at 3.34 Å)"}, "lowest_mixture_of_other_formulas": [{"formula": "ZrZn", "space_group": "Pm-3m", "share_of_atoms": 0.75, "formation_energy_eV_per_atom": -0.322, "structure_is_from": "the Materials Project"}, {"formula": "ZrRh", "space_group": "Pnma", "share_of_atoms": 0.25, "formation_energy_eV_per_atom": -0.871, "structure_is_from": "the Materials Project"}], "energy_above_that_mixture_meV_per_atom": 24}, "structure": {"cell": {"a": 3.336, "c": 13.059}, "sites": [["Zr", "2g", 0, 0, 0.121], ["Zr", "2g", 0, 0, 0.3738], ["Rh", "1c", 0.5, 0.5, 0], ["Zn", "1d", 0.5, 0.5, 0.5], ["Zn", "2h", 0.5, 0.5, 0.2477]], "relaxed_in": "r²SCAN", "before_relaxation": {"source": "a calculated one from the Alexandria database", "space_group": "P4/mmm", "cell": {"a": 3.361, "c": 13.085}, "sites": [["Zr", "2g", 0, 0, 0.1214], ["Zr", "2g", 0, 0, 0.3738], ["Rh", "1c", 0.5, 0.5, 0], ["Zn", "1d", 0.5, 0.5, 0.5], ["Zn", "2h", 0.5, 0.5, 0.2481]]}}, "notes_on_the_results": {"notes": ["No lower state came from starting with parallel or opposed spins."]}, "run_times": {"relaxation_and_ground_state": ["The learned potential PET-MAD, first guess at the structure, which DFT may not use (8 atoms): 10 s on 4 vCPUs (AMD EPYC).", "r²SCAN single point, 9 runs: from 5 s (8 atoms, 256 k-points, light settings) to 36 s (16 atoms, 128 k-points, spin-polarised, light settings) on 4 vCPUs (AMD EPYC), summing to 2.6 min.", "r²SCAN single point (16 atoms, 128 k-points, spin-polarised, light settings): 12 s on 16 vCPUs (AMD EPYC).", "r²SCAN relaxation (8 atoms, 256 k-points, 6 steps): 15 s on 4 vCPUs (AMD EPYC).", "r²SCAN relaxation (8 atoms, 676 k-points, 4 steps): 13 s on 16 vCPUs (AMD EPYC).", "r²SCAN single point with band energies (8 atoms, 288 k-points, bands at 169 k-points): 29 s on 4 vCPUs (AMD EPYC).", "Together these used 21 vCPU-minutes."]}}